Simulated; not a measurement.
{"formula": "Zn2MoO4(SeO3)", "space_group": "P2_1", "property": "relaxed structure and ground state", "method": {"name": "r²SCAN+D3", "program": "dft", "in_general": "The crystal is relaxed with density functional theory in a plane-wave PAW code, using r²SCAN+D3, with spin. That is r²SCAN, a meta-GGA functional, with the D3(BJ) correction for dispersion forces. DFT starts from a learned potential's guess (PET-MAD or PET-OMat) where that lies near the starting structure, and from the starting structure too where the guess goes far. A few collinear magnetic orders are tried wherever a moment survives, and the relaxation keeps the starting symmetry unless such an order lowers it. All this is at 0 K, for perfectly ordered crystals, without zero-point energy, spin–orbit coupling or a Hubbard U. D3 adds an attraction between pairs of atoms, whose strength goes by their elements and their numbers of neighbours. It is used with Becke–Johnson damping and without its three-body term. D4 has one, but its pair terms differ too, since they depend on charges and have other fitted numbers. In the binding between layers, chains or molecules, that difference outweighed the triples in about half of 38 crystals that we compared. For some elements the pairs' strength can change abruptly with the number of neighbours, which put steps of up to 75 meV per atom in the energies of their measured crystals as we scaled the cells. Such steps turned up with Cr, Mn, Fe, Co, Ni, Ge, Mo, Tc, Ru, Pd, In, Sn, W, Re, Tl and Pb, though seldom with some of them."}, "notes": ["The dispersion term of r²SCAN+D3 can change abruptly with an atom's number of neighbours. As we scaled measured crystals' cells, this put steps of up to 13 meV per atom in the energies of some with Mo. We didn't check this crystal or its elements' references for such a step. One could make its cell and energy wrong."], "caution": "Some of these results are doubtful; see the notes after them.", "values": {"volume_Å3_per_atom": 13.59, "density_g_per_cm3": 4.64, "formation_energy_eV_per_atom": -1.629, "band_gap_eV": 4.12, "least_direct_gap_eV": 4.12, "magnetic_order": "none"}, "structure": {"cell": {"a": 5.141, "b": 8.206, "c": 7.166, "beta": 98.38}, "sites": [["Zn", "2a", 0.0313, 0, 0.2727], ["Zn", "2a", 0.442, 0.1809, 0.9901], ["Mo", "2a", 0.4297, 0.6663, 0.4849], ["Se", "2a", 0.0405, 0.8826, 0.8819], ["O", "2a", 0.1663, 0.346, 0.9537], ["O", "2a", 0.2027, 0.7001, 0.8742], ["O", "2a", 0.2288, 0.5092, 0.552], ["O", "2a", 0.2472, 0.8473, 0.4539], ["O", "2a", 0.2639, 0.9766, 0.0491], ["O", "2a", 0.2928, 0.1902, 0.3357], ["O", "2a", 0.4751, 0.1128, 0.7341]], "relaxed_in": "r²SCAN+D3", "starting_structure": "a measured one from the Crystallography Open Database", "before_relaxation": {"space_group": "P2_1", "cell": {"a": 5.181, "b": 8.324, "c": 7.154, "beta": 98.41}, "sites": [["Zn", "2a", 0.0326, 0, 0.2727], ["Zn", "2a", 0.4387, 0.1808, 0.9939], ["Mo", "2a", 0.4259, 0.6681, 0.4849], ["Se", "2a", 0.0429, 0.8792, 0.8822], ["O", "2a", 0.1622, 0.3446, 0.9532], ["O", "2a", 0.2018, 0.6987, 0.8757], ["O", "2a", 0.2207, 0.5145, 0.5447], ["O", "2a", 0.2507, 0.8475, 0.4551], ["O", "2a", 0.2667, 0.9731, 0.0444], ["O", "2a", 0.304, 0.1872, 0.3297], ["O", "2a", 0.4735, 0.1173, 0.7305]]}}, "measured": ["Measured at 293 K: a = 5.181 Å, b = 8.324 Å, c = 7.154 Å and β = 98.41° (Nguyen et al., Inorganic Chemistry, 2011; COD 4325286). The relaxed volume is 2.0% smaller. In the measured cell, the relaxed fractional coordinates put every atom within 0.09 Å of its measured place."], "notes_on_the_results": {"notes": ["Relaxed Zn₂MoO₄(SeO₃): space group P2_1, 22 atoms in the primitive cell, 13.59 Å³ per atom, 4.64 g/cm³", "Neighbours: Zn1 has 6 O at 1.97 to 2.21 Å [ZnO₆ octahedron, uneven bonds, angles 69 to 108°]. Zn2 has 5 O (3 at 1.95, 1 at 1.98 and 1 at 2.70 Å) [1 more O at 2.89 Å]. Mo has 4 O at 1.75 to 1.79 Å [MoO₄ tetrahedron]. Se has 3 O at 1.72 Å [SeO₃ trigonal pyramid]. O1 and O2 have 1 Se at 1.72 Å and 2 Zn (1 at 1.95 and 1 at 2.19 to 2.21 Å). O3, O4 and O7 have 1 Mo at 1.75 to 1.77 Å and 1 Zn at 1.95 to 2.02 Å (Mo–O–Zn 133 to 147°). O5 has 1 Se at 1.72 Å and 2 Zn at 1.98 and 2.14 Å. O6 has 1 Mo at 1.79 Å and 2 Zn at 2.07 and 2.70 Å. The shortest Zn–Mo distance is 3.34 Å and Zn–Zn 3.46 Å.", "Formation energy: −1.629 eV per atom, from hcp Zn (space group P6_3/mmc), bcc Mo (space group Im-3m), trigonal Se (space group P3_121) and O₂ molecules.", "D3's coefficients for Mo aren't steady in this crystal. As its lengths go from 85% to 102%, their change moves D3's energy by 11.7 meV per atom, by the program s-dftd3. In our tests of HSE06+D3, crystals in which it moved by over 8 meV per atom typically came out 2% larger in volume than in r²SCAN+rVV10, and others 3% smaller. So this cell and its energy may be false.", "Magnetism: no moments survive from a start with parallel spins.", "Band gap (r²SCAN+D3): 4.12 eV, direct, at Γ."], "on_the_method": {"caveats": ["D3's coefficients for Mo aren't steady in this crystal. As its lengths go from 85% to 102%, their change moves D3's energy by 11.7 meV per atom, by the program s-dftd3. In our tests of HSE06+D3, crystals in which it moved by over 8 meV per atom typically came out 2% larger in volume than in r²SCAN+rVV10, and others 3% smaller. So this cell and its energy may be false.", "D3's coefficients change steeply with this crystal's size, which may have given it a false cell, energy, modulus or magnetic order."]}}, "run_times": {"this_calculation": ["The learned potential PET-MAD, first guess at the structure, which DFT may not use (22 atoms): 18 s on 4 vCPUs (AMD EPYC).", "r²SCAN+D3 single point (22 atoms, 36 k-points, spin-polarised): 33 s on 4 vCPUs (AMD EPYC).", "r²SCAN+D3 single point (22 atoms, 144 k-points): 13 s on 16 vCPUs (AMD EPYC).", "r²SCAN+D3 relaxation (22 atoms, 36 k-points, 6 steps): 19 s on 16 vCPUs (AMD EPYC).", "r²SCAN+D3 single point with band energies, 2 runs (22 atoms, 36 k-points): 7 s (bands at 22 k-points) and 13 s (bands at 94 k-points) on 16 vCPUs (AMD EPYC).", "s-dftd3, D3 dispersion energies at several volumes (22 atoms): 1 s on 4 vCPUs (AMD EPYC).", "Together these used 17 vCPU-minutes."]}}